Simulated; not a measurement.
{"formula": "YScZn2", "space_group": "P4/mmm", "property": "relaxed structure and formation energy", "method": {"name": "r²SCAN", "program": "dft", "known_error": "On alloys and other crystals with few anions or none in our tests, it missed measured formation enthalpies by 0.05 eV per atom and volumes by 1.5% on average. Its competing phases and elements may have used any of our builds. Put on one zero, their energies agreed within 0.13 meV per atom in nine of ten, but about one magnetic run in fifty ended in another state."}, "notes": ["A learned potential took the relaxation's first steps, and DFT finished it. No distortion of lower symmetry was looked for, except any that an order of spins or orbitals brings, so the crystal may be unstable against one.", "The hull is built from a list of measured and predicted phases of these elements, in the same method. Most of those were relaxed by a learned potential and then loosely by DFT, which in a few left the potential's cell as it was.", "In our tests the cohesive energies of 22 transition metals missed by 0.4 eV per atom on average, and a compound carries its elements' errors in proportion.", "The states at the Fermi level are averaged over about 0.1 eV.", "The formation energy is relative to hcp Y (ferromagnetic in r²SCAN, unlike the real metal; the moments lower that metal by about 40 meV per Y atom), hcp Sc (ferromagnetic in r²SCAN, unlike the real metal; the moments lower that metal by about 40 meV per Sc atom) and hcp Zn."], "structure": {"cell": {"a": 4.87, "c": 3.48}, "sites": [["Y", "1a", 0, 0, 0], ["Sc", "1c", 0.5, 0.5, 0], ["Zn", "2e", 0, 0.5, 0.5]], "relaxed_in": "r²SCAN", "before_relaxation": {"source": "a calculated one from the Alexandria database", "space_group": "P4/mmm", "cell": {"a": 4.883, "c": 3.515}, "sites": [["Y", "1a", 0, 0, 0], ["Sc", "1c", 0.5, 0.5, 0], ["Zn", "2e", 0, 0.5, 0.5]]}}, "values": {"formation_energy_eV_per_atom": -0.36, "energy_above_hull_meV_per_atom": 36, "cohesive_energy_eV_per_atom": 3.13, "band_gap_eV": 0.0, "states_at_fermi_level_per_eV_per_atom": 0.9, "unenhanced_sommerfeld_coefficient_mJ_per_K2_per_mol_of_atoms": 2.11, "density_g_per_cm3": 5.32, "volume_Å3_per_atom": 20.63, "magnetic_order": "none", "dimensions_of_bonding": 3, "is_polar": false, "nearest_neighbours_Å": {"Sc–Zn": 2.99, "Y–Zn": 2.99}, "neighbours": {"Y": "8 Zn at 2.99 Å, 4 Sc at 3.44 Å and 2 Y at 3.48 Å", "Sc": "8 Zn at 2.99 Å, 4 Y at 3.44 Å and 2 Sc at 3.48 Å", "Zn": "4 Y at 2.99 Å and 4 Sc at 2.99 Å"}, "shortest_distances_of_other_pairs_Å": {"Zn–Zn": 3.44}, "lowest_mixture_of_other_formulas": [{"formula": "ScZn", "space_group": "Pm-3m", "share_of_atoms": 0.5, "formation_energy_eV_per_atom": -0.407, "structure_is_from": "the Materials Project"}, {"formula": "YZn", "space_group": "Pm-3m", "share_of_atoms": 0.5, "formation_energy_eV_per_atom": -0.385, "structure_is_from": "the Materials Project"}], "energy_above_that_mixture_meV_per_atom": 36}, "notes_on_the_results": {"notes": ["Another structure of this formula, one from the Materials Project in space group Fm-3m, lies 21 meV per atom below the crystal. That structure has a formation energy of −0.382 eV per atom and 20.7 Å³ per atom, and is listed with 4 atoms in its primitive cell. On its own mesh of k-points, that structure's gap is zero in r²SCAN.", "No lower state came from starting with parallel or opposed spins. The first, coarse run had moments, which died in the relaxation."]}, "run_times": {"relaxation_and_ground_state": ["The learned potential PET-MAD, first guess at the structure, which DFT may not use (4 atoms): 11 s on 4 vCPUs (AMD EPYC).", "r²SCAN single point, 15 runs: from 7 s (4 atoms, 350 k-points, light settings) to 30 s (8 atoms, 192 k-points, spin-polarised, light settings) on 4 vCPUs (Intel Xeon), summing to 4.0 min.", "r²SCAN relaxation, 2 runs (4 atoms, 448 k-points, spin-polarised, 4 steps): 29 to 31 s each on 4 vCPUs (Intel Xeon).", "r²SCAN relaxation (4 atoms, 2,560 k-points, 5 steps): 7 s on 16 vCPUs (AMD EPYC).", "r²SCAN single point with band energies (4 atoms, 504 k-points, bands at 237 k-points): 11 s on 4 vCPUs (Intel Xeon).", "Together these used 23 vCPU-minutes."]}}